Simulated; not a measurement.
{"formula": "CaPt2Sn2", "space_group": "P2_1/m", "property": "orbital make-up of the electronic states", "method": {"name": "r²SCAN, with Löwdin's projections of the states", "program": "our DFT code", "known_error": "In our tests on 61 crystals, our DFT code and VASP agreed within 0.05 eV on a centre and 1 point on a share nine times in ten, but another choice of orbitals often changes a share by 10 to 60% of itself, and typically moves a centre by 0.1 eV, or by 0.3 for an early metal's d and 0.7 for a metal's p."}, "notes": ["Our DFT code projects the states on free atoms' orbitals, made orthogonal by Löwdin's method, and our own script averages over energy, so counts and shares are approximate.", "A shell's centre is the mean energy of the middle 80% of its filled states, over all its element's atoms, and its marks are the means around their 10% and 90% points. Its count includes its share of the bonds, so a formally empty shell has one too.", "Energies are from the Fermi level, and states are counted down to −12 eV, or −17 for Sn 5s and Sn 5p. A shell may have gaps between its marks, so its centre is a mean and needn't be a level. Weight in a distant band can pull a mark far out, and the centre too.", "Densities of states are of both spins, and are converged to about 5%, except beside narrow peaks and in dips. Those at the Fermi level are averaged over about 0.1 eV, so beside a steep edge they take in its tail.", "The rest of the states lies in shells that aren't named, such as most elements' outer s, or in no orbital, as between the atoms. Most metals' empty p shells aren't projected on, so their neighbours' counts and shares take in part of that weight.", "The empty d shell of Ca is projected on for the shares, and not for the counts.", "The d shell of Ca is wide enough to take in part of the neighbours' states, so its weight at the Fermi level can be too high.", "These states are calculated without spin–orbit coupling, which would split Pt 5d and Sn 5p."], "structure": {"cell": {"a": 4.775, "b": 4.596, "c": 10.277, "beta": 94.92}, "sites": [["Ca", "2e", 0.2404, 0.25, 0.2435], ["Pt", "2e", 0.2827, 0.25, 0.6292], ["Pt", "2e", 0.8281, 0.25, 0.0047], ["Sn", "2e", 0.3095, 0.25, 0.885], ["Sn", "2e", 0.7589, 0.25, 0.505]], "relaxed_in": "r²SCAN", "starting_structure": "a calculated one, made by putting other elements into a structure from the Materials Project or the Crystallography Open Database and relaxing it with the learned potential PET-OMat"}, "values": {"filled_shells": {"Pt 5d": {"electrons_per_atom": 9.1, "centre_eV": -3.58, "lower_mark_eV": -5.2, "upper_mark_eV": -1.9}, "Sn 5s": {"electrons_per_atom": 1.5, "centre_eV": -7.85, "lower_mark_eV": -10.0, "upper_mark_eV": -2.1}, "Sn 5p": {"electrons_per_atom": 2.9, "centre_eV": -3.48, "lower_mark_eV": -6.5, "upper_mark_eV": -0.6}}, "states_at_the_fermi_level_per_eV_per_atom": 0.39, "mean_states_per_eV_per_atom_in_ranges_from_the_fermi_level": {"−1.5 to 0 eV": 0.46, "−0.3 to 0 eV": 0.43, "0 to 0.3 eV": 0.38, "0 to 1.5 eV": 0.39}, "shares_at_the_fermi_level_percent": {"Sn 5p": 44, "Pt 5d": 24, "Ca 3d": 16, "Sn 5s": 5, "the rest": 11}, "states_at_the_fermi_level_per_eV_per_atom_of_its_element": {"Ca 3d": 0.31, "Pt 5d": 0.23, "Sn 5s": 0.051, "Sn 5p": 0.42}}, "ground_state": {"method": "r²SCAN", "program": "our DFT code", "energy_above_hull_meV_per_atom": 35, "magnetic_order": "none"}, "notes_on_the_results": {"notes": ["Within 1.5 eV of the Fermi level the density of states, per eV and atom and averaged over about 0.1 eV, is highest (0.53) at −1.35 eV. Within 1.5 eV of the Fermi level it is lowest (0.36) at +0.75 eV."]}, "run_times": {"this_property": ["Our DFT code, r²SCAN single point with density of states, 2 runs (10 atoms, 256 k-points, 1,372-point k-mesh for the density of states): 35 to 64 s each on 16 vCPUs.", "Of these, the runs added for the analysis of the shells (methods run: r²SCAN) used 17 vCPU-minutes.", "Of these, the runs added for the analysis of the Fermi level (methods run: r²SCAN) used 9.3 vCPU-minutes.", "A calculation may also rest on runs that weren't added for it."]}}